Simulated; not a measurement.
{"formula": "TlSmMo2O8", "space_group": "Pbcn", "property": "refractive index and optical absorption", "method": {"name": "r²SCAN by independent particles, moved to HSE06's gap, without excitons, local fields, phonons or spin–orbit coupling", "program": "our DFT code", "known_error": "We have no test with 4f electrons held in the core, and in our tests on 54 other crystals with direct gaps over 1.2 eV, it missed the refractive index measured below the gap by 3% on average."}, "notes": ["If p, d or f levels of Tl form a band edge, spin–orbit coupling mixes them, which can brighten a weak or forbidden transition, though not one that parity forbids. The 4f electrons of Sm are held in the core, so every transition from or to them is missing, and the real crystal can absorb light below these onsets.", "The onsets share the error of HSE06's gap. In our tests on 35 oxides of early transition metals to which it gave over 4 eV, HSE06's gap was always wider than the measured one, mostly an edge of absorption, by 1.0 eV on average.", "The remaining notes are on the crystal's structure and ground state.", "Sm is calculated as trivalent, with its 4f electrons held in the core, so their moment and levels are left out. Its PAW file is pslibrary's, regenerated with an added f projector that was set by agreement with VASP.", "Sm's empty 4f level may really lie below the conduction band, and narrow the gap.", "The gap in r²SCAN is usually too narrow, unless a real 4f level lies inside it.", "The ground state's values with spin–orbit coupling are our DFT code's without it, plus the changes that VASP finds in r²SCAN, since our DFT code can't add it with our PAW files that hold 4f electrons in the core."], "structure": {"cell": {"a": 5.136, "b": 18.808, "c": 8.124}, "sites": [["Tl", "4c", 0, 0.2298, 0.25], ["Sm", "4c", 0, 0.9935, 0.25], ["Mo", "8d", 0.0188, 0.3992, 0.5168], ["O", "8d", 0.1069, 0.3141, 0.9758], ["O", "8d", 0.2231, 0.4013, 0.3424], ["O", "8d", 0.2371, 0.4085, 0.6872], ["O", "8d", 0.2476, 0.4638, 0.0027]], "relaxed_in": "r²SCAN", "starting_structure": "a calculated one from the Materials Project"}, "values": {"refractive_index_at_long_wavelengths": 2.06, "electronic_permittivity": 4.23, "refractive_index_at_589_nm": 2.12, "refractive_index_at_589_nm_by_polarisation": {"along a": 2.11, "along b": 2.15, "along c": 2.1}, "birefringence_at_long_wavelengths": 0.046, "birefringence_at_589_nm": 0.052, "abbe_number": 24, "onset_of_direct_absorption_at_1_per_μm_eV": 4.53, "onset_above_band_gap_eV": 0.2, "onset_of_direct_absorption_at_10_per_μm_eV": 4.6, "direct_absorption_at_589_nm_per_μm": 0, "efficiency_of_an_ideal_solar_cell_0.5_μm_thick_by_direct_absorption_percent": 0.0}, "ground_state": {"method": "r²SCAN", "program": "our DFT code", "energy_above_hull_meV_per_atom": 0, "magnetic_order_without_4f_moments": "none"}, "notes_on_the_results": {"notes": ["Every transition is moved up by 0.80 eV, which makes the least direct gap 4.46 eV, as in HSE06. The band gap in HSE06 is 4.32 eV, and without phonons nothing is absorbed between the two.", "The transition across r²SCAN's least direct gap, at Γ, is weak: its Kane energy 2|p|²/m is 0.04 eV, as a mean over polarisations (0.13 along a, 0.00 along b and 0.00 along c). The first transition at that point whose mean Kane energy is 1 eV or more lies 0.26 eV higher.", "The polarisations' onsets lie close together: their spread, from where one reaches 1 per μm to where all do, is 0.04 eV.", "Up to 11 eV, the mean ε₂, smoothed by 0.1 eV, has peaks of 6.1 at 5.8 eV and 6.6 at 8.7 eV."]}, "run_times": {"this_property": ["Our DFT code, HSE06 single point with band energies (48 atoms, 8 k-points, bands at 5 k-points): 4.6 min on 32 vCPUs (AMD EPYC).", "Our DFT code, r²SCAN single point with independent-particle optics (48 atoms, 24 k-points, 12-point k-mesh for the optics, 419 bands, k·p interpolation between the k-points): 79 s on 16 vCPUs (AMD EPYC).", "Our DFT code, r²SCAN single point with independent-particle optics (48 atoms, 24 k-points, 1 k-point for the optics, 148 empty bands): 40 s on 16 vCPUs (AMD EPYC).", "Together these used 3.0 vCPU-hours."]}}